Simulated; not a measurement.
{"formula": "LiCaGdS3", "space_group": "C2/m", "property": "orbital make-up of the electronic states", "method": {"name": "r²SCAN, with Löwdin's projections of the states", "program": "our DFT code", "known_error": "In our tests on 61 crystals, our DFT code and VASP agreed within 0.05 eV on a centre and 1 point on a share nine times in ten, but another choice of orbitals often changes a share by 10 to 60% of itself, and typically moves a centre by 0.1 eV, or by 0.3 for an early metal's d and 0.7 for a metal's p."}, "notes": ["Our DFT code projects the states on free atoms' orbitals, made orthogonal by Löwdin's method, and our own script averages over energy, so counts and shares are approximate.", "A shell's centre is the mean energy of the middle 80% of its filled states, over all its element's atoms, and its marks are the means around their 10% and 90% points. Its count includes its share of the bonds, so a formally empty shell has one too.", "r²SCAN puts Gd's filled 4f states about 3 eV too high, and its empty ones too low.", "Energies are from the valence-band top, and states are counted down to −12 eV, or −17 for Gd 5d and S 3p. A shell may have gaps between its marks, so its centre is a mean and needn't be a level. Weight in a distant band can pull a mark far out, and the centre too.", "The shares of the highest filled and the lowest empty state are means over any states that are degenerate with them. Those within 0.3 eV can differ, since a flatter band nearby can outweigh that state.", "The rest of the states lies in shells that aren't named, such as most elements' outer s, or in no orbital, as between the atoms. Most metals' empty p shells aren't projected on, so their neighbours' counts and shares take in part of that weight.", "The empty d shell of Ca is projected on for the shares, and not for the counts.", "The d shells of Ca and Gd are wide enough to take in part of the neighbours' states, so their weight in the filled states can be too high.", "These states are calculated without spin–orbit coupling, which would split Gd 4f.", "The remaining notes are on the crystal's structure and ground state.", "The gap in r²SCAN is typically 20 to 30% too narrow, by our tests.", "r²SCAN can choose the wrong magnetic order, or give one to a crystal that really has none."], "values": {"filled_shells": {"Gd 5d": {"electrons_per_atom": 1.9, "centre_eV": null, "lower_mark_eV": null, "upper_mark_eV": -1.2}, "Gd 4f": {"electrons_per_atom": 7.1, "centre_eV": -4.01, "lower_mark_eV": -4.1, "upper_mark_eV": -3.9}, "S 3p": {"electrons_per_atom": 5.0, "centre_eV": -1.75, "lower_mark_eV": -3.1, "upper_mark_eV": -0.4}}, "shares_within_0.3_eV_of_the_valence_band_top_percent": {"S 3p": 89, "Ca 3d": 5, "Gd 5d": 3, "Gd 4f": 1, "the rest": 3}, "shares_within_0.3_eV_of_the_conduction_band_bottom_percent": {"Gd 5d": 60, "Ca 3d": 24, "S 3p": 7, "Gd 4f": 2, "the rest": 7}, "shares_of_the_highest_filled_state_percent": {"S 3p": 87, "Ca 3d": 5, "Gd 4f": 4, "Gd 5d": 2, "the rest": 2}, "shares_of_the_lowest_empty_state_percent": {"Gd 5d": 61, "Ca 3d": 27, "S 3p": 4, "Gd 4f": 1, "the rest": 7}}, "structure": {"cell": {"a": 16.925, "b": 3.893, "c": 8.114, "beta": 104.29}, "sites": [["Li", "4i", -0.0017, 0, 0.6998], ["Ca", "4i", 0.3701, 0, 0.9355], ["Gd", "4i", 0.3338, 0, 0.4044], ["S", "2a", 0, 0, 0], ["S", "2d", 0, 0.5, 0.5], ["S", "4i", 0.166, 0, 0.3505], ["S", "4i", 0.1761, 0, 0.8325]], "relaxed_in": "r²SCAN", "starting_structure": "a calculated one from the Open Quantum Materials Database"}, "ground_state": {"method": "r²SCAN", "program": "our DFT code", "energy_above_hull_meV_per_atom": 40, "magnetic_order": "antiferromagnetic"}, "notes_on_the_results": {"notes": ["Part of Gd 5d lies far down, among the s bands, which pull its lower mark down to −11.6 eV, and can pull its centre too, which comes out at −3.41 eV, so neither is given as a value."]}, "run_times": {"this_property": ["Our DFT code, r²SCAN single point with density of states, 2 runs (12 atoms, 196 k-points, 1,575-point k-mesh for the density of states, spin-polarised): 4.6 to 5.0 min each on 16 vCPUs (Intel Xeon).", "Of these, the runs added for the analysis of the shells (methods run: r²SCAN) used 73 vCPU-minutes.", "Of these, the runs added for the analysis of the band edges (methods run: r²SCAN) used 80 vCPU-minutes.", "A calculation may also rest on runs that weren't added for it."]}}